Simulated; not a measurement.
{"formula": "GaMoO4F", "space_group": "P4/nmm", "property": "effective masses", "method": {"name": "r²SCAN without spin–orbit coupling or phonons, as the bare bands' conductivity masses, averaged over each edge's carriers at 300 K", "program": "The DFT code and BoltzTraP2 26.3.1", "known_error": "In our tests against HSE06 with spin–orbit coupling, r²SCAN's mean masses were 8% off for the electrons of 12 semiconductors and 13% off for the holes of nine, which were mostly too light."}, "notes": ["A carrier's mass is the harmonic mean over directions.", "The distance to the next band is the least at one k-point, among the states within 0.1 eV of the edge.", "Coordinates of k are in the reciprocal axes of the conventional cell.", "The remaining notes are on the crystal's structure and ground state.", "In a wide-gap oxide of Ti, V, Nb, Ta, Mo or W, the gap in r²SCAN is typically 0 to 15% below the measured edge of absorption, by our tests."], "values": {"electron_mass_mₑ": 1.7, "electron_masses_by_direction_mₑ": {"in the ab plane": 1.2, "along c": 7.8}, "electron_density_of_states_mass_mₑ": 3.1, "effective_density_of_conduction_states_at_300_K_per_cm3": 1.4e+20, "conduction_bottom_at": "near k = (0, 0, 0.3)", "distance_to_the_next_conduction_band_eV": 0.5, "hole_mass_mₑ": 2.4, "hole_masses_by_direction_mₑ": {"in the ab plane": 2.4, "along c": 2.5}, "hole_density_of_states_mass_mₑ": 2.4, "effective_density_of_valence_states_at_300_K_per_cm3": 9.3e+19, "valence_top_at": "Γ", "distance_to_the_next_valence_band_eV": 0.44}, "structure": {"origin_choice": 2, "cell": {"a": 6.774, "c": 3.977}, "sites": [["Ga", "2c", 0.25, 0.25, 0.2578], ["Mo", "2a", 0.75, 0.25, 0], ["O", "8i", 0.25, 0.5345, 0.2478], ["F", "2c", 0.25, 0.25, 0.7467]], "relaxed_in": "r²SCAN", "starting_structure": "a calculated one from the Open Quantum Materials Database"}, "ground_state": {"method": "r²SCAN", "program": "dft", "energy_above_hull_meV_per_atom": 19, "magnetic_order": "none"}, "run_times": {"this_property": ["r²SCAN single point with band energies, 2 runs (14 atoms, 48 k-points): 7 s (bands at 1 k-point) and 17 s (bands at 40 k-points) on 4 vCPUs (AMD EPYC).", "r²SCAN single point with band energies, 4 runs (14 atoms, 48 k-points): from 8 s (bands at 165 k-points) to 13 s (bands at 320 k-points) on 16 vCPUs (AMD EPYC), summing to 40 s.", "BoltzTraP2, band interpolation and Boltzmann transport (14 atoms, 5 bands, 369 irreducible k-points): 4 s on 4 vCPUs (AMD EPYC).", "Together these used 13 vCPU-minutes."]}}